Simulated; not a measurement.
{"formula": "Ag3TaO4", "space_group": "C2/c", "property": "Bader charges", "method": {"name": "r²SCAN, with Bader's analysis of the density", "program": "our DFT code", "known_error": "In our tests on over 100 crystals, our DFT code's and VASP's mean charges of an element differed by 0.01 e in the median, and by about 0.3 e at most, in perchlorates, where our DFT code's match a calculation with all the electrons."}, "notes": ["A Bader charge is not an oxidation state: in a salt it's usually smaller, and in an alloy it also counts how the atoms share the space.", "Our own script averages the atoms' charges, and gives any maximum of the density on a bond between two like atoms of a non-metal or metalloid to those atoms.", "The values leave out spin–orbit coupling.", "The remaining notes are on the crystal's structure and ground state.", "r²SCAN puts Cu's and Ag's filled d levels too high, so such a compound's gap is typically 0.8 to 1.5 eV too narrow, and can close."], "values": {"mean_charges_e": {"Ag": 0.63, "Ta": 2.77, "O": -1.16}, "mean_basin_volumes_Å3": {"Ag": 18.8, "Ta": 11.5, "O": 14.0}}, "structure": {"cell": {"a": 10.091, "b": 5.103, "c": 10.666, "beta": 115.65}, "sites": [["Ag", "4a", 0, 0, 0], ["Ag", "8f", 0.2304, 0.4526, 0.0875], ["Ta", "4e", 0, 0.5198, 0.25], ["O", "8f", 0.0866, 0.3093, 0.4085], ["O", "8f", 0.1389, 0.2704, 0.7289]], "relaxed_in": "r²SCAN", "starting_structure": "a calculated one from the Open Quantum Materials Database"}, "ground_state": {"method": "r²SCAN", "program": "our DFT code", "energy_above_hull_meV_per_atom": 88, "magnetic_order": "none"}, "run_times": {"this_property": ["Our DFT code, r²SCAN single point with Bader charges (16 atoms, 192 k-points): 10 s on 16 vCPUs (AMD EPYC)."]}}